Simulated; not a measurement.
{"formula": "CrB4", "space_group": "Pnnm", "property": "plasma frequency and Fermi velocity", "method": {"name": "r²SCAN", "program": "The DFT code and BoltzTraP2 26.3.1", "known_error": "In our tests on 28 metals, its plasma frequencies missed the measured ones by 13% in the median and were mostly too high, most of all in the magnets Fe and FeSn, at 1.7 and 2.6 times the measured."}, "notes": ["BoltzTraP2 interpolated the bands from 1134 irreducible k-points. The sums over the Fermi surface are at 300 K, without spin–orbit coupling. The plasma frequency is Drude's, unscreened. All electrons are taken to have one mean free path λ, which isn't calculated. Correlations that make electrons heavier are left out."], "structure": {"cell": {"a": 4.705, "b": 5.445, "c": 2.846}, "sites": [["Cr", "2a", 0, 0, 0], ["B", "4g", 0.1633, 0.3683, 0], ["B", "4g", 0.2256, 0.6804, 0]], "relaxed_in": "r²SCAN", "starting_structure": "a calculated one from the Materials Project"}, "values": {"plasma_frequency_eV": 2.18, "rms_fermi_velocity_1e5_m_per_s": 4.34, "resistivity_times_mean_free_path_1e-16_ohm_m2": 47.3, "lowest_plasma_frequency_eV": 1.26, "highest_plasma_frequency_eV": 2.77, "resistivity_times_mean_free_path_along_best_axis_1e-16_ohm_m2": 32.3, "resistivity_times_mean_free_path_along_worst_axis_1e-16_ohm_m2": 114}, "ground_state": {"method": "r²SCAN", "program": "dft", "energy_above_hull_meV_per_atom": 0, "magnetic_order": "none"}, "notes_on_the_results": {"notes": ["The plasma frequency is 2.77 eV along a, 2.22 along b and 1.26 along c, with a root mean square of 2.18.", "The resistivity times λ is 32.3 × 10⁻¹⁶ Ω m² along a, 42.3 along b and 114 along c, with a harmonic mean of 47.3."]}, "run_times": {"this_property": ["r²SCAN single point with band energies (10 atoms, 588 k-points, bands at 168 k-points): 8 s on 4 vCPUs (AMD EPYC).", "r²SCAN single point with band energies, 4 runs (10 atoms, 588 k-points): from 3 s (bands at 450 k-points) to 16 s (bands at 1,134 k-points) on 16 vCPUs (AMD EPYC), summing to 29 s.", "BoltzTraP2, band interpolation and Boltzmann transport, 3 runs (10 atoms, 4 bands): from 4 s (168 irreducible k-points) to 9 s (1,134 irreducible k-points) on 4 vCPUs (AMD EPYC), summing to 18 s.", "Together these used 9.5 vCPU-minutes."]}}